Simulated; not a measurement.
{"material": "amorphous SiO₂/largely crystalline HfO₂ with an oxide layer of 75% P and 25% Ti", "family": "dipole layers between amorphous silica and largely crystalline hafnia", "design": {"dopant": "P", "codopant": "Ti", "share": 25}, "added_cations_1e14_per_cm2": {"P": 5.44, "Ti": 1.81}, "method": "Learned potentials made this structure. NEP89 quenched the two films, and PET-MAD relaxed them, and then, with every mass set to 25 u, melted the middle of the stack at 5000 K, held it at 3200 K for 4.5 ps, cooled it to 1400 K in 9 ps and then to 100 K, and relaxed it. r²SCAN at 500 eV (PAW, Γ point, dipole correction) then relaxed it for up to 12 steps, towards 0.12 eV/Å. Atoms tagged 0 stayed where the potentials put them, and those tagged 2 moved as one body. The undoped stacks' and crystalline oxides' values were calculated beforehand in the DFT code, with the same PAW files. A threshold shift is the vacuum step of a blank, which is the same stack with a layer of HfO₂, less this stack's. Each film's order is measured by the strongest Bragg peak of its outermost 12 cations, which is 1 in a perfect crystal. With only that many atoms, even a glass has a sizeable peak by chance. They are mostly atoms that are held during the melt, so either film can be less ordered nearer the layer. A cell counts only if a chain of bonds to oxygen joins the silica to the hafnia. By our own rule, a bond is within 1.25 times the sum of two covalent radii, or 3.1 Å for Ag, Cd, Hg, Tl, Pb, Bi and Po. This test wasn't applied to the blank's cells, or to those of the check against measurements. In trials with P alone, no chain of bonds joined the silica to the hafnia in 3 of 16 cells. The shift of such a cell is that of two separate faces with the oxide between them, and not of a bonded gate stack.", "check_against_measurements": "This method missed its check: for six elements, differences between mean shifts were 0.32 V off, where 0.25 was allowed and predicting no change gives 0.44. That supports a large change's direction, and not its size. The other quantities are unchecked. No measured shift was compared for P. Measured with Ti alone, in other stacks: about +0.25 V for 1 nm of its oxide (Maeng et al., Applied Physics Letters 96, 082905, 2010).", "limits": "There is no silicon channel, gate metal or fixed charge, and the layer was put at the interface by hand. The potentials have no explicit long-range electrostatics. PET-MAD's energies favour large dipoles more than r²SCAN's do, so it probably exaggerates differences between layers. The slab's free faces can set its gap. The melt's height is fixed by an assumed volume for each oxide, which the added thickness mostly repeats.", "zero_of_the_shifts": "The blank only adds HfO₂ to HfO₂, which should shift nothing, yet its vacuum step lies 0.26 ± 0.05 V from that of the stack with no layer, for an unknown cause. So the zero of these shifts is unsure by about that much, and those from the blank were mostly more negative than the measured ones.", "threshold_shift_of_all_cells_V": {"mean": -0.419, "standard_error": 0.09, "cells": 112, "mean_from_the_stack_with_no_layer": -0.178}, "r2SCAN": {"vacuum_step_hafnia_less_silica_eV": 0.494, "slab_gap_eV": 2.349, "highest_filled_state_shares": {"O": 0.97, "Si": 0.0, "Hf": 0.03, "P": 0.0, "Ti": 0.0}, "lowest_empty_state_shares": {"O": 0.19, "Si": 0.0, "Hf": 0.02, "P": 0.01, "Ti": 0.78}, "threshold_shift_V": -2.17, "largest_force_left_eV_per_angstrom": 0.07, "dopants": {"P": {"effective_coordination_number": 3.91, "oxygen_bond_angstrom": 1.54, "share_of_its_oxygens_on_Si": 0.17, "share_of_its_oxygens_on_Hf": 0.65}, "Ti": {"effective_coordination_number": 4.25, "oxygen_bond_angstrom": 1.864, "share_of_its_oxygens_on_Si": 0.25, "share_of_its_oxygens_on_Hf": 0.5}}, "strongest_Bragg_peak_of_the_outermost": {"Hf": 1.0, "Si": 0.53}, "fewest_bonds_to_cut_to_part_the_films": 5, "Si_O_Si_bridges": 45, "oxygens_on_one_Si": 6, "O_O_bonds": 0}, "structure_from_the_learned_potentials": {"cell_angstrom": [10.5, 10.5, 30.0], "elements": "O O O O Si O O Si Si Si O O Si O O O O Si Si O O O O O Si Si O Si O O O O O Si Si Si O Si Si Si Si O O O O O O Si O O O O O O O O O O Si Si Si O O Si O O Si O O O Si O O O Hf O O Hf O O O Hf O O Hf O Hf Hf O O O O Hf Hf Hf O O O Hf Hf O O O O O O O Hf Hf Hf Hf O O Hf Hf O O O O Hf O O Hf Hf O Hf O Hf O O O Hf O O O O O O Hf O O O O O P O O O O O P Ti O Ti P O P O O O O O O O O O O O O P P", "tags": "010010111110011101101110100110101000000001110010011010100001000001101110212112121222212221121112211222222211111112221111121121121212121222221211111111111111111111111111111", "positions_angstrom": [[6.782, 2.084, 7.464], [8.795, 8.748, 10.706], [2.41, 1.189, 8.261], [6.141, 0.869, 5.224], [0.532, 6.522, 12.3], [6.708, 7.78, 6.492], [5.265, 7.205, 12.237], [0.92, 0.857, 12.311], [0.002, 5.376, 9.772], [6.294, 0.955, 12.76], [5.34, 4.757, 12.299], [4.824, 8.987, 5.345], [7.979, 6.825, 6.911], [5.506, 2.291, 12.2], [4.492, 6.222, 9.848], [0.804, 6.544, 10.677], [10.348, 5.186, 8.146], [2.352, 0.417, 9.678], [8.376, 7.396, 9.842], [9.706, 1.882, 7.866], [1.274, 0.952, 10.724], [7.441, 2.127, 16.458], [9.006, 5.921, 10.162], [5.014, 4.557, 7.661], [5.012, 10.326, 10.696], [10.426, 5.354, 6.53], [1.465, 5.712, 6.079], [1.326, 3.727, 11.982], [2.134, 9.358, 9.293], [2.702, 5.34, 8.356], [0.624, 4.022, 10.498], [10.083, 3.88, 5.974], [0.636, 2.428, 12.669], [9.359, 0.531, 8.701], [7.016, 2.098, 5.851], [4.957, 0.007, 5.952], [5.346, 5.989, 5.402], [6.513, 0.741, 8.321], [1.21, 9.049, 7.984], [5.143, 7.518, 6.012], [9.977, 2.309, 6.32], [6.842, 7.151, 10.193], [7.716, 0.524, 12.171], [2.953, 3.441, 12.066], [9.336, 6.486, 6.035], [7.905, 10.429, 8.34], [3.69, 0.673, 10.489], [2.366, 6.455, 7.229], [0.948, 1.643, 5.985], [5.331, 10.249, 12.28], [6.098, 0.729, 9.882], [7.331, 5.355, 7.1], [10.159, 10.326, 12.459], [8.602, 1.874, 5.511], [4.416, 3.675, 10.025], [1.222, 7.476, 7.775], [6.362, 3.542, 5.451], [3.753, 7.246, 6.875], [2.174, 0.802, 6.665], [5.333, 7.349, 10.583], [5.979, 4.816, 6.381], [10.334, 9.829, 8.26], [5.356, 10.391, 7.55], [4.13, 4.898, 8.977], [1.809, 9.721, 6.637], [4.834, 8.812, 10.181], [4.515, 3.46, 11.645], [3.577, 0.885, 5.845], [9.28, 0.814, 10.262], [1.198, 7.76, 13.04], [8.914, 10.239, 11.426], [8.545, 7.534, 8.23], [7.63, 5.575, 22.949], [2.975, 9.168, 20.673], [2.379, 6.694, 23.246], [10.257, 3.224, 16.832], [0.921, 1.091, 16.222], [9.381, 1.442, 23.247], [2.321, 1.49, 21.148], [7.628, 8.101, 22.757], [7.2, 9.076, 19.323], [4.129, 4.11, 24.346], [4.12, 2.854, 22.763], [5.879, 8.066, 24.709], [2.378, 1.445, 23.247], [5.116, 4.593, 19.327], [5.881, 6.692, 23.241], [4.128, 9.359, 24.344], [2.382, 5.26, 24.776], [7.163, 4.28, 17.889], [1.816, 6.553, 16.411], [0.626, 8.1, 22.76], [7.776, 0.156, 20.574], [0.271, 5.387, 19.596], [10.461, 7.136, 16.624], [5.882, 5.258, 24.77], [0.627, 2.851, 22.765], [5.906, 0.668, 21.189], [3.465, 3.629, 18.232], [5.88, 1.443, 23.246], [9.38, 2.815, 24.718], [2.376, 8.067, 24.715], [5.879, 0.007, 24.772], [2.38, 0.009, 24.774], [4.128, 0.328, 22.954], [7.628, 2.85, 22.762], [9.46, 6.423, 20.852], [8.657, 2.888, 18.076], [8.715, 7.628, 19.305], [0.772, 8.735, 20.673], [4.012, 0.53, 20.591], [7.333, 1.65, 19.159], [0.903, 10.362, 19.635], [0.629, 9.356, 24.344], [7.63, 9.355, 24.343], [9.38, 0.005, 24.774], [5.12, 8.045, 16.661], [4.726, 10.223, 18.82], [9.278, 9.094, 20.626], [5.649, 1.399, 18.007], [9.364, 1.257, 21.102], [7.63, 0.326, 22.956], [3.759, 6.871, 15.975], [5.453, 8.355, 18.515], [9.378, 8.064, 24.712], [0.595, 1.704, 20.14], [0.518, 8.979, 15.668], [7.631, 4.109, 24.342], [9.353, 8.662, 17.558], [9.378, 5.258, 24.772], [0.519, 7.53, 19.137], [0.63, 4.107, 24.349], [9.926, 3.494, 19.57], [5.878, 2.818, 24.714], [3.462, 7.607, 18.778], [0.63, 0.324, 22.954], [0.631, 5.573, 22.956], [2.378, 2.818, 24.719], [9.381, 6.692, 23.242], [4.121, 8.103, 22.76], [4.206, 2.118, 19.39], [4.128, 5.577, 22.955], [4.912, 5.404, 17.114], [3.192, 8.442, 14.833], [1.12, 2.488, 16.865], [8.628, 0.148, 15.495], [1.076, 5.083, 12.844], [7.95, 8.405, 13.618], [2.059, 4.764, 19.163], [9.089, 6.641, 15.133], [5.605, 6.008, 13.158], [9.974, 10.325, 16.78], [6.693, 6.567, 18.61], [1.709, 9.077, 14.206], [5.989, 5.2, 18.243], [1.607, 2.234, 18.355], [3.511, 7.706, 20.321], [6.33, 10.478, 16.595], [2.006, 0.164, 13.285], [4.708, 6.011, 14.352], [5.021, 7.572, 20.548], [7.124, 5.995, 13.559], [2.418, 6.871, 21.023], [9.552, 0.971, 18.095], [6.526, 1.102, 14.365], [9.408, 6.527, 12.683], [9.564, 5.924, 18.051], [2.238, 3.387, 16.38], [4.71, 2.657, 16.962], [8.431, 7.036, 13.795], [7.255, 0.802, 15.709]]}, "structure_after_r2SCAN": {"cell_angstrom": [10.5, 10.5, 30.0], "elements": "O O O O Si O O Si Si Si O O Si O O O O Si Si O O O O O Si Si O Si O O O O O Si Si Si O Si Si Si Si O O O O O O Si O O O O O O O O O O Si Si Si O O Si O O Si O O O Si O O O Hf O O Hf O O O Hf O O Hf O Hf Hf O O O O Hf Hf Hf O O O Hf Hf O O O O O O O Hf Hf Hf Hf O O Hf Hf O O O O Hf O O Hf Hf O Hf O Hf O O O Hf O O O O O O Hf O O O O O P O O O O O P Ti O Ti P O P O O O O O O O O O O O O P P", "tags": "010010111110011101101110100110101000000001110010011010100001000001101110212112121222212221121112211222222211111112221111121121121212121222221211111111111111111111111111111", "positions_angstrom": [[6.782, 2.084, 7.464], [8.804, 8.771, 10.684], [2.41, 1.189, 8.261], [6.141, 0.869, 5.224], [0.41, 6.59, 12.284], [6.708, 7.78, 6.492], [5.174, 7.237, 12.179], [0.849, 0.953, 12.292], [-0.056, 5.403, 9.77], [6.211, 0.98, 12.694], [5.31, 4.78, 12.259], [4.824, 8.987, 5.345], [7.979, 6.825, 6.911], [5.429, 2.302, 12.113], [4.495, 6.234, 9.81], [0.696, 6.608, 10.653], [10.348, 5.186, 8.146], [2.306, 0.435, 9.687], [8.356, 7.418, 9.843], [9.706, 1.882, 7.866], [1.221, 1.008, 10.702], [7.226, 2.359, 16.252], [8.932, 5.91, 10.132], [5.014, 4.557, 7.661], [4.962, 10.333, 10.657], [10.426, 5.354, 6.53], [1.465, 5.712, 6.079], [1.281, 3.812, 11.984], [2.105, 9.372, 9.306], [2.702, 5.34, 8.356], [0.593, 4.074, 10.49], [10.083, 3.88, 5.974], [0.564, 2.519, 12.644], [9.359, 0.531, 8.701], [7.016, 2.098, 5.851], [4.957, 0.007, 5.952], [5.346, 5.989, 5.402], [6.513, 0.741, 8.321], [1.21, 9.049, 7.984], [5.143, 7.518, 6.012], [9.977, 2.309, 6.32], [6.815, 7.217, 10.17], [7.648, 0.571, 12.131], [2.901, 3.513, 12.053], [9.336, 6.486, 6.035], [7.905, 10.429, 8.34], [3.644, 0.69, 10.491], [2.366, 6.455, 7.229], [0.948, 1.643, 5.985], [5.283, 10.244, 12.232], [6.056, 0.744, 9.861], [7.331, 5.355, 7.1], [10.094, 10.417, 12.468], [8.602, 1.874, 5.511], [4.368, 3.676, 10.008], [1.222, 7.476, 7.775], [6.362, 3.542, 5.451], [3.753, 7.246, 6.875], [2.174, 0.802, 6.665], [5.3, 7.388, 10.542], [5.979, 4.816, 6.381], [10.334, 9.829, 8.26], [5.356, 10.391, 7.55], [4.13, 4.898, 8.977], [1.809, 9.721, 6.637], [4.785, 8.834, 10.105], [4.457, 3.493, 11.628], [3.577, 0.885, 5.845], [9.241, 0.828, 10.255], [0.964, 7.895, 12.983], [8.858, 10.26, 11.432], [8.545, 7.534, 8.23], [7.2, 5.716, 22.66], [2.541, 9.308, 20.396], [1.948, 6.835, 22.957], [9.949, 3.481, 16.641], [0.605, 1.338, 16.029], [8.95, 1.583, 22.958], [1.88, 1.612, 20.862], [7.197, 8.242, 22.468], [6.779, 9.278, 19.099], [3.698, 4.251, 24.057], [3.69, 2.994, 22.474], [5.448, 8.207, 24.42], [1.947, 1.586, 22.958], [4.775, 4.789, 19.232], [5.45, 6.833, 22.952], [3.697, 9.5, 24.055], [1.95, 5.401, 24.487], [6.785, 4.487, 17.73], [1.562, 6.723, 16.194], [0.195, 8.241, 22.471], [7.371, 0.34, 20.349], [-0.058, 5.573, 19.462], [10.279, 7.365, 16.635], [5.451, 5.399, 24.481], [0.196, 2.992, 22.476], [5.482, 0.841, 20.884], [3.116, 3.826, 18.045], [5.449, 1.584, 22.957], [8.949, 2.956, 24.429], [1.946, 8.208, 24.426], [5.448, 0.148, 24.484], [1.949, 0.15, 24.485], [3.698, 0.469, 22.665], [7.198, 2.991, 22.473], [9.122, 6.705, 20.63], [8.33, 3.174, 17.886], [8.278, 7.809, 19.067], [0.345, 8.894, 20.402], [3.578, 0.678, 20.34], [7.009, 1.881, 18.945], [0.505, 10.485, 19.294], [0.198, 9.497, 24.056], [7.199, 9.496, 24.054], [8.949, 0.146, 24.485], [4.872, 8.175, 16.438], [4.283, 10.411, 18.55], [8.873, 9.293, 20.349], [5.292, 1.606, 17.876], [8.971, 1.412, 20.837], [7.199, 0.467, 22.667], [3.507, 6.978, 15.797], [5.058, 8.568, 18.293], [8.947, 8.205, 24.423], [0.171, 1.842, 19.848], [0.371, 9.199, 15.686], [7.2, 4.25, 24.053], [8.987, 8.897, 17.403], [8.947, 5.399, 24.483], [0.195, 7.708, 18.815], [0.199, 4.248, 24.06], [9.598, 3.705, 19.406], [5.447, 2.959, 24.425], [3.05, 7.799, 18.476], [0.199, 0.465, 22.666], [0.2, 5.714, 22.667], [1.947, 2.958, 24.43], [8.95, 6.833, 22.954], [3.69, 8.244, 22.471], [3.83, 2.312, 19.2], [3.697, 5.718, 22.666], [4.534, 5.573, 17.023], [3.02, 8.548, 14.617], [0.799, 2.732, 16.662], [8.415, 0.311, 15.415], [1.046, 5.186, 12.814], [7.865, 8.474, 13.355], [1.701, 5.01, 18.866], [8.912, 6.873, 15.091], [5.497, 6.048, 13.116], [9.746, 10.528, 16.731], [6.326, 6.763, 18.465], [1.505, 9.212, 14.161], [5.628, 5.389, 18.14], [1.289, 2.465, 18.15], [3.068, 7.858, 20.022], [6.12, 10.685, 16.529], [1.943, 0.276, 13.253], [4.534, 6.041, 14.254], [4.571, 7.706, 20.269], [6.991, 6.086, 13.571], [1.966, 7.014, 20.711], [9.276, 1.274, 17.96], [6.331, 1.19, 14.278], [9.29, 6.477, 12.67], [9.199, 6.077, 17.912], [1.932, 3.607, 16.168], [4.43, 2.884, 16.799], [8.314, 7.126, 13.714], [7.056, 0.979, 15.632]]}, "notes_on_the_results": {"note": "This is one small cell. Its step scatters from cell to cell by 0.6 to 1.2 V, depending on the layer, so only the mean of many is a prediction. A state's shares are as the DFT code divides it among the atoms, and another division would give other shares. In 32 of the 112 cells in the mean, cutting 3 bonds or fewer would part the two films. The other 80 have a mean shift of −0.44 ± 0.11 V."}, "run_times": ["melt and quench of 2 cells with the learned potential PET-MAD, 64 runs (171 atoms): 2,286 to 6,537 s each on 4 vCPUs (AMD EPYC, Intel Xeon).", "r²SCAN relaxation, 127 runs (171 atoms): 95 to 1,172 s each on 16 vCPUs (AMD EPYC, Intel Xeon).", "HSE06 single point, 3 runs (171 atoms): 509 to 821 s each on 16 vCPUs (AMD EPYC, Intel Xeon)."]}